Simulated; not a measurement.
{"series": "O going under Co(0001)", "what_changes": "the coverage", "about": "These values are gathered from the members' own records, and the series may have further members that aren't given here. A pair of members is compared in the methods that have both. The methods disagree on it if two put it in opposite orders, each by more than any stated margin, and it's otherwise too close to tell if one is within that margin. Signs are counted likewise. A percentage is null where the mean size is within the margin. Agreement between methods doesn't show that they're right.", "quantities": [{"quantity": "the shallow state's energy over that on the face, in eV", "methods_and_checks": ["Plane-wave PAW DFT in VASP 6.6.1, with its usual datasets at 450 eV. rev-vdW-DF2 made the structures, from the proposals of the learned potential PET-MAD. RPBE, BEEF-vdW and r²SCAN+rVV10 are single points on those, with all lengths scaled to each one's own lattice. The face is an ideal one, in a small cell with no other defect, and energies are electronic unless they say otherwise. The shallow zone is the first 2 to 3 Å under the face, and the deep one the next as many. The values are for one atom going under, while any others stay on the face. Our check against measurements, mostly quoted ones, had only lone atoms in pure metals, with no halogen and only two on a lattice site. It added the interstitials' zero-point energies. For the deepest H's energy against the enthalpy of solution in the bulk, in 14 cases (H), rev-vdW-DF2 was off by a mean 0.11 eV (24% of their mean size), and by 21% in the changes between them, which met our mark. The first figure is 42% in RPBE, 52% in BEEF-vdW and 23% in r²SCAN+rVV10. For the face's state against the deepest, beside the enthalpy of segregation, in 15 cases (C, S, Si and H), rev-vdW-DF2 was off by a mean 0.29 eV (23% of their mean size), and by 56% in the changes between them, which missed our mark. The first figure is 25% in RPBE, 25% in BEEF-vdW and 30% in r²SCAN+rVV10. Those on a lattice site were off by 0.70 eV (50%) and 0.75 eV (79%), against measurements that we had marked beforehand as weak. For the barriers against measured ones, most of which are of diffusion in the bulk and were set beside the inner hop's, in 15 cases (C, H, N and O), rev-vdW-DF2 was off by a mean 0.24 eV (18% of their mean size), and by 34% in the changes between them, which missed our mark. The first figure is 17% in RPBE, 19% in BEEF-vdW and 19% in r²SCAN+rVV10."], "members": [{"member": "2.1 on each nm²", "rev-vdW-DF2": 2.54, "RPBE": 2.62, "BEEF-vdW": 2.56, "r²SCAN+rVV10": 2.58}, {"member": "4.2 on each nm²", "note": "The top before the deep state may be too high, as another route couldn't be settled in DFT. Its proposed saddle didn't converge.", "rev-vdW-DF2": 2.34, "RPBE": 2.46, "BEEF-vdW": 2.41, "r²SCAN+rVV10": 2.6}, {"member": "14.7 on each nm²", "note": "The top before the shallow state isn't on PET-MAD's lowest route, which gave none in DFT, so it may be too high. A self-consistent calculation didn't converge. The top before the shallow state may be too high, as another route couldn't be settled in DFT. The search hadn't ended after 53 DFT calculations. The top before the shallow state is mainly a motion of other atoms than the one that goes in, so its prefactors are rough. The top before the deep state may be too high, as another route couldn't be settled in DFT. Its proposed saddle didn't converge.", "rev-vdW-DF2": 0.75, "RPBE": 0.75, "BEEF-vdW": 0.57, "r²SCAN+rVV10": 0.09}], "agreement": {"margin": 0.05, "all methods": {"on_each_member's_sign": {"agree": 3, "disagree": 0}, "on_each_pair's_order": {"agree": 2, "disagree": 0, "too_close_to_tell": 1}}, "RPBE against rev-vdW-DF2": {"on_each_member's_sign": {"agree": 3, "disagree": 0}, "on_each_pair's_order": {"agree": 3, "disagree": 0}, "mean_difference": 0.0667, "mean_absolute_difference_as_percent_of_the_mean_size": 3.6, "mean_absolute_difference_in_changes_between_members_as_percent_of_their_mean_size": 6.7}, "BEEF-vdW against rev-vdW-DF2": {"on_each_member's_sign": {"agree": 3, "disagree": 0}, "on_each_pair's_order": {"agree": 3, "disagree": 0}, "mean_difference": -0.03, "mean_absolute_difference_as_percent_of_the_mean_size": 4.8, "mean_absolute_difference_in_changes_between_members_as_percent_of_their_mean_size": 14.0}, "r²SCAN+rVV10 against rev-vdW-DF2": {"on_each_member's_sign": {"agree": 3, "disagree": 0}, "on_each_pair's_order": {"agree": 2, "disagree": 0, "too_close_to_tell": 1}, "mean_difference": -0.12, "mean_absolute_difference_as_percent_of_the_mean_size": 17.1, "mean_absolute_difference_in_changes_between_members_as_percent_of_their_mean_size": 51.4}}}, {"quantity": "the deep state's energy over that on the face, in eV", "methods_and_checks": ["Plane-wave PAW DFT in VASP 6.6.1, with its usual datasets at 450 eV. rev-vdW-DF2 made the structures, from the proposals of the learned potential PET-MAD. RPBE, BEEF-vdW and r²SCAN+rVV10 are single points on those, with all lengths scaled to each one's own lattice. The face is an ideal one, in a small cell with no other defect, and energies are electronic unless they say otherwise. The shallow zone is the first 2 to 3 Å under the face, and the deep one the next as many. The values are for one atom going under, while any others stay on the face. Our check against measurements, mostly quoted ones, had only lone atoms in pure metals, with no halogen and only two on a lattice site. It added the interstitials' zero-point energies. For the deepest H's energy against the enthalpy of solution in the bulk, in 14 cases (H), rev-vdW-DF2 was off by a mean 0.11 eV (24% of their mean size), and by 21% in the changes between them, which met our mark. The first figure is 42% in RPBE, 52% in BEEF-vdW and 23% in r²SCAN+rVV10. For the face's state against the deepest, beside the enthalpy of segregation, in 15 cases (C, S, Si and H), rev-vdW-DF2 was off by a mean 0.29 eV (23% of their mean size), and by 56% in the changes between them, which missed our mark. The first figure is 25% in RPBE, 25% in BEEF-vdW and 30% in r²SCAN+rVV10. Those on a lattice site were off by 0.70 eV (50%) and 0.75 eV (79%), against measurements that we had marked beforehand as weak. For the barriers against measured ones, most of which are of diffusion in the bulk and were set beside the inner hop's, in 15 cases (C, H, N and O), rev-vdW-DF2 was off by a mean 0.24 eV (18% of their mean size), and by 34% in the changes between them, which missed our mark. The first figure is 17% in RPBE, 19% in BEEF-vdW and 19% in r²SCAN+rVV10."], "members": [{"member": "2.1 on each nm²", "rev-vdW-DF2": 2.59, "RPBE": 2.65, "BEEF-vdW": 2.61, "r²SCAN+rVV10": 2.46}, {"member": "4.2 on each nm²", "note": "The top before the deep state may be too high, as another route couldn't be settled in DFT. Its proposed saddle didn't converge.", "rev-vdW-DF2": 2.47, "RPBE": 2.54, "BEEF-vdW": 2.5, "r²SCAN+rVV10": 2.43}, {"member": "14.7 on each nm²", "note": "The top before the shallow state isn't on PET-MAD's lowest route, which gave none in DFT, so it may be too high. A self-consistent calculation didn't converge. The top before the shallow state may be too high, as another route couldn't be settled in DFT. The search hadn't ended after 53 DFT calculations. The top before the shallow state is mainly a motion of other atoms than the one that goes in, so its prefactors are rough. The top before the deep state may be too high, as another route couldn't be settled in DFT. Its proposed saddle didn't converge.", "rev-vdW-DF2": 1.01, "RPBE": 1.1, "BEEF-vdW": 1.02, "r²SCAN+rVV10": 0.79}], "agreement": {"margin": 0.05, "all methods": {"on_each_member's_sign": {"agree": 3, "disagree": 0}, "on_each_pair's_order": {"agree": 2, "disagree": 0, "too_close_to_tell": 1}}, "RPBE against rev-vdW-DF2": {"on_each_member's_sign": {"agree": 3, "disagree": 0}, "on_each_pair's_order": {"agree": 3, "disagree": 0}, "mean_difference": 0.0733, "mean_absolute_difference_as_percent_of_the_mean_size": 3.6, "mean_absolute_difference_in_changes_between_members_as_percent_of_their_mean_size": 1.9}, "BEEF-vdW against rev-vdW-DF2": {"on_each_member's_sign": {"agree": 3, "disagree": 0}, "on_each_pair's_order": {"agree": 3, "disagree": 0}, "mean_difference": 0.02, "mean_absolute_difference_as_percent_of_the_mean_size": 1.0, "mean_absolute_difference_in_changes_between_members_as_percent_of_their_mean_size": 1.3}, "r²SCAN+rVV10 against rev-vdW-DF2": {"on_each_member's_sign": {"agree": 3, "disagree": 0}, "on_each_pair's_order": {"agree": 2, "disagree": 0, "too_close_to_tell": 1}, "mean_difference": -0.13, "mean_absolute_difference_as_percent_of_the_mean_size": 6.4, "mean_absolute_difference_in_changes_between_members_as_percent_of_their_mean_size": 11.4}}}, {"quantity": "the barrier from the face to the shallow state, in eV", "methods_and_checks": ["Plane-wave PAW DFT in VASP 6.6.1, with its usual datasets at 450 eV. rev-vdW-DF2 made the structures, from the proposals of the learned potential PET-MAD. RPBE, BEEF-vdW and r²SCAN+rVV10 are single points on those, with all lengths scaled to each one's own lattice. The face is an ideal one, in a small cell with no other defect, and energies are electronic unless they say otherwise. The shallow zone is the first 2 to 3 Å under the face, and the deep one the next as many. The values are for one atom going under, while any others stay on the face. Our check against measurements, mostly quoted ones, had only lone atoms in pure metals, with no halogen and only two on a lattice site. It added the interstitials' zero-point energies. For the deepest H's energy against the enthalpy of solution in the bulk, in 14 cases (H), rev-vdW-DF2 was off by a mean 0.11 eV (24% of their mean size), and by 21% in the changes between them, which met our mark. The first figure is 42% in RPBE, 52% in BEEF-vdW and 23% in r²SCAN+rVV10. For the face's state against the deepest, beside the enthalpy of segregation, in 15 cases (C, S, Si and H), rev-vdW-DF2 was off by a mean 0.29 eV (23% of their mean size), and by 56% in the changes between them, which missed our mark. The first figure is 25% in RPBE, 25% in BEEF-vdW and 30% in r²SCAN+rVV10. Those on a lattice site were off by 0.70 eV (50%) and 0.75 eV (79%), against measurements that we had marked beforehand as weak. For the barriers against measured ones, most of which are of diffusion in the bulk and were set beside the inner hop's, in 15 cases (C, H, N and O), rev-vdW-DF2 was off by a mean 0.24 eV (18% of their mean size), and by 34% in the changes between them, which missed our mark. The first figure is 17% in RPBE, 19% in BEEF-vdW and 19% in r²SCAN+rVV10."], "members": [{"member": "2.1 on each nm²", "rev-vdW-DF2": 2.57, "RPBE": 2.62, "BEEF-vdW": 2.56, "r²SCAN+rVV10": 2.77}, {"member": "14.7 on each nm²", "note": "The top before the shallow state isn't on PET-MAD's lowest route, which gave none in DFT, so it may be too high. A self-consistent calculation didn't converge. The top before the shallow state may be too high, as another route couldn't be settled in DFT. The search hadn't ended after 53 DFT calculations. The top before the shallow state is mainly a motion of other atoms than the one that goes in, so its prefactors are rough. The top before the deep state may be too high, as another route couldn't be settled in DFT. Its proposed saddle didn't converge.", "rev-vdW-DF2": 1.95, "RPBE": 2.0, "BEEF-vdW": 1.75, "r²SCAN+rVV10": 1.42}], "agreement": {"margin": 0.05, "all methods": {"on_each_member's_sign": {"agree": 2, "disagree": 0}, "on_each_pair's_order": {"agree": 1, "disagree": 0}}, "RPBE against rev-vdW-DF2": {"on_each_member's_sign": {"agree": 2, "disagree": 0}, "on_each_pair's_order": {"agree": 1, "disagree": 0}, "mean_difference": 0.05, "mean_absolute_difference_as_percent_of_the_mean_size": 2.2, "mean_absolute_difference_in_changes_between_members_as_percent_of_their_mean_size": 0.0}, "BEEF-vdW against rev-vdW-DF2": {"on_each_member's_sign": {"agree": 2, "disagree": 0}, "on_each_pair's_order": {"agree": 1, "disagree": 0}, "mean_difference": -0.105, "mean_absolute_difference_as_percent_of_the_mean_size": 4.6, "mean_absolute_difference_in_changes_between_members_as_percent_of_their_mean_size": 30.6}, "r²SCAN+rVV10 against rev-vdW-DF2": {"on_each_member's_sign": {"agree": 2, "disagree": 0}, "on_each_pair's_order": {"agree": 1, "disagree": 0}, "mean_difference": -0.165, "mean_absolute_difference_as_percent_of_the_mean_size": 16.2, "mean_absolute_difference_in_changes_between_members_as_percent_of_their_mean_size": 117.7}}}, {"quantity": "the barrier from the shallow state to the deep state, in eV", "methods_and_checks": ["Plane-wave PAW DFT in VASP 6.6.1, with its usual datasets at 450 eV. rev-vdW-DF2 made the structures, from the proposals of the learned potential PET-MAD. RPBE, BEEF-vdW and r²SCAN+rVV10 are single points on those, with all lengths scaled to each one's own lattice. The face is an ideal one, in a small cell with no other defect, and energies are electronic unless they say otherwise. The shallow zone is the first 2 to 3 Å under the face, and the deep one the next as many. The values are for one atom going under, while any others stay on the face. Our check against measurements, mostly quoted ones, had only lone atoms in pure metals, with no halogen and only two on a lattice site. It added the interstitials' zero-point energies. For the deepest H's energy against the enthalpy of solution in the bulk, in 14 cases (H), rev-vdW-DF2 was off by a mean 0.11 eV (24% of their mean size), and by 21% in the changes between them, which met our mark. The first figure is 42% in RPBE, 52% in BEEF-vdW and 23% in r²SCAN+rVV10. For the face's state against the deepest, beside the enthalpy of segregation, in 15 cases (C, S, Si and H), rev-vdW-DF2 was off by a mean 0.29 eV (23% of their mean size), and by 56% in the changes between them, which missed our mark. The first figure is 25% in RPBE, 25% in BEEF-vdW and 30% in r²SCAN+rVV10. Those on a lattice site were off by 0.70 eV (50%) and 0.75 eV (79%), against measurements that we had marked beforehand as weak. For the barriers against measured ones, most of which are of diffusion in the bulk and were set beside the inner hop's, in 15 cases (C, H, N and O), rev-vdW-DF2 was off by a mean 0.24 eV (18% of their mean size), and by 34% in the changes between them, which missed our mark. The first figure is 17% in RPBE, 19% in BEEF-vdW and 19% in r²SCAN+rVV10."], "members": [{"member": "2.1 on each nm²", "rev-vdW-DF2": 1.76, "RPBE": 1.59, "BEEF-vdW": 1.67, "r²SCAN+rVV10": 1.68}, {"member": "4.2 on each nm²", "note": "The top before the deep state may be too high, as another route couldn't be settled in DFT. Its proposed saddle didn't converge.", "rev-vdW-DF2": 1.54, "RPBE": 1.38, "BEEF-vdW": 1.46, "r²SCAN+rVV10": 1.33}], "agreement": {"margin": 0.05, "all methods": {"on_each_member's_sign": {"agree": 2, "disagree": 0}, "on_each_pair's_order": {"agree": 1, "disagree": 0}}, "RPBE against rev-vdW-DF2": {"on_each_member's_sign": {"agree": 2, "disagree": 0}, "on_each_pair's_order": {"agree": 1, "disagree": 0}, "mean_difference": -0.165, "mean_absolute_difference_as_percent_of_the_mean_size": 10.0, "mean_absolute_difference_in_changes_between_members_as_percent_of_their_mean_size": 4.5}, "BEEF-vdW against rev-vdW-DF2": {"on_each_member's_sign": {"agree": 2, "disagree": 0}, "on_each_pair's_order": {"agree": 1, "disagree": 0}, "mean_difference": -0.085, "mean_absolute_difference_as_percent_of_the_mean_size": 5.2, "mean_absolute_difference_in_changes_between_members_as_percent_of_their_mean_size": 4.5}, "r²SCAN+rVV10 against rev-vdW-DF2": {"on_each_member's_sign": {"agree": 2, "disagree": 0}, "on_each_pair's_order": {"agree": 1, "disagree": 0}, "mean_difference": -0.145, "mean_absolute_difference_as_percent_of_the_mean_size": 8.8, "mean_absolute_difference_in_changes_between_members_as_percent_of_their_mean_size": 59.1}}}]}